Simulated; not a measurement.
{"formula": "MgBrCl", "space_group": "C2/m", "property": "orbital make-up of the electronic states", "method": {"name": "r²SCAN+rVV10, with Löwdin's projections of the states", "program": "our DFT code", "known_error": "In our tests on 61 crystals, our DFT code and VASP agreed within 0.05 eV on a centre and 1 point on a share nine times in ten, but another choice of orbitals often changes a share by 10 to 60% of itself, and typically moves a centre by 0.1 eV, or by 0.3 for an early metal's d and 0.7 for a metal's p."}, "notes": ["Our DFT code projects the states on free atoms' orbitals, made orthogonal by Löwdin's method, and our own script averages over energy, so counts and shares are approximate.", "A shell's centre is the mean energy of the middle 80% of its filled states, over all its element's atoms, and its marks are the means around their 10% and 90% points. Its count includes its share of the bonds, so a formally empty shell has one too.", "Energies are from the valence-band top, and states are counted down to −17 eV. A shell may have gaps between its marks, so its centre is a mean and needn't be a level. Weight in a distant band can pull a mark far out, and the centre too.", "The shares of the highest filled and the lowest empty state are means over any states that are degenerate with them. Those within 0.3 eV can differ, since a flatter band nearby can outweigh that state.", "These states are calculated without spin–orbit coupling, which would split Br 4p.", "The remaining notes are on the crystal's structure and ground state.", "The gap of a halide in r²SCAN+rVV10 is typically 25 to 35% too narrow, by our tests."], "caution": "Some of these results are doubtful; see the notes after them.", "structure": {"cell": {"a": 13.596, "b": 3.734, "c": 6.438, "beta": 116.37}, "sites": [["Mg", "4i", 0.2502, 0, 0.2443], ["Br", "4i", 0.3756, 0, 0.6997], ["Cl", "4i", 0.1403, 0, 0.8123]], "relaxed_in": "r²SCAN+rVV10", "starting_structure": "a calculated one from the Alexandria database"}, "values": {"filled_shells": {"Br 4p": {"electrons_per_atom": 5.7, "centre_eV": -1.27, "lower_mark_eV": -3.0, "upper_mark_eV": -0.3}, "Cl 3p": {"electrons_per_atom": 5.7, "centre_eV": -2.12, "lower_mark_eV": -3.4, "upper_mark_eV": -0.9}}, "shares_within_0.3_eV_of_the_valence_band_top_percent": {"Br 4p": 92, "Cl 3p": 7, "the rest": 1}, "shares_within_0.3_eV_of_the_conduction_band_bottom_percent": {"Br 4p": 6, "Cl 3p": 4, "the rest": 89}, "shares_of_the_highest_filled_state_percent": {"Br 4p": 87, "Cl 3p": 13, "the rest": 1}, "shares_of_the_lowest_empty_state_percent": {"Br 4p": 5, "Cl 3p": 3, "the rest": 91}}, "ground_state": {"method": "r²SCAN+rVV10", "program": "our DFT code", "energy_above_hull_meV_per_atom": 4, "magnetic_order": "none"}, "notes_on_the_results": {"notes": ["The rest of the states lies in shells that aren't named, such as most elements' outer s, or in no orbital, as between the atoms. At the conduction-band bottom it is so large that the named shells are a poor description. Most metals' empty p shells aren't projected on, so their neighbours' counts and shares take in part of that weight."]}, "run_times": {"this_property": ["Our DFT code, r²SCAN+rVV10 single point with density of states (6 atoms, 245 k-points, 2,560-point k-mesh for the density of states): 29 s on 16 vCPUs (Intel Xeon)."]}}